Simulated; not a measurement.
{"formula": "BiFeOTe2", "space_group": "P1", "property": "surface energy and work function", "of": {"face": "(0 0 1)", "terminations": ["Te, with Bi at 0.53 Å beneath it as cut", "Te, with Fe at 0.54 Å beneath it as cut"]}, "method": {"name": "r²SCAN on a slab", "program": "dft", "known_error": "In our r²SCAN tests on four faces of Fe and Ni, work functions were 0.25 to 1.0 eV too low, and Fe's mean surface energy matched measurement; other magnets' are untested."}, "notes": ["The slab was started in the crystal's magnetic order, and no other was tried at the face.", "The surface stress is rough: in our test on one face of a metal, it went from 0.8 to 1.9 N/m with the mesh and the thickness.", "The moments are sizes, for each element's outermost atoms, however deep those lie. Each is within a sphere whose radius is about 0.4 of its atom's shortest bond, so a change in that bond at the face changes the value by that alone.", "The cut breaks 4.3 Fe–Te (2.91 Å) bonds per nm², besides 4.3 Bi–Te (3.46 Å) contacts, for the two new faces together.", "The slab's two sides differ, so its energy and stress are their means, and any pair of numbers is in the order of the terminations.", "The slab is bare and stoichiometric. A learned potential (PET-OMat) chose its cut and starting positions, from which r²SCAN relaxed it, with its middle held. A reconstruction may have been missed, and no other thickness was tried.", "The values leave out spin–orbit coupling.", "The remaining notes are on the crystal's structure and ground state.", "r²SCAN can give a metal moments that are too large, or that the real one lacks, and can choose the wrong order."], "caution": "Some of these results are doubtful; see the notes after them.", "values": {"mean_surface_energy_J_per_m2": 0.093, "work_function_eV": [4.55, 5.06], "mean_tensile_surface_stress_averaged_over_directions_N_per_m": 0.5, "outer_atoms_move_out_from_slab_middle_A": [{"Te": 0.14}, {"Te": 0.18}], "moment_within_spheres_of_topmost_atoms_μB": [{"Fe": 3.16}, {"Fe": 3.09}], "their_moment_within_spheres_in_the_crystal_μB": [{"Fe": 3.14}, {"Fe": 3.06}]}, "structure": {"cell": {"a": 4.001, "b": 6.114, "c": 9.897, "alpha": 90.23, "beta": 90.04, "gamma": 106.41}, "sites": [["Bi", "1a", 0, 0, 0], ["Bi", "1a", 0.3997, 0.0055, 0.3227], ["Fe", "1a", 0.2135, 0.5037, 0.1602], ["Fe", "1a", 0.7047, 0.5032, 0.663], ["O", "1a", 0.0559, 0.1792, 0.1994], ["O", "1a", 0.3499, 0.8292, 0.122], ["Te", "1a", 0.1016, 0.2195, 0.608], ["Te", "1a", 0.3033, 0.7884, 0.7162], ["Te", "1a", 0.6359, 0.3912, 0.9458], ["Te", "1a", 0.7625, 0.6172, 0.3767]], "relaxed_in": "r²SCAN", "starting_structure": "a calculated one, made by putting other elements into a structure from the Materials Project or the Crystallography Open Database and relaxing it with the learned potential PET-OMat", "slab": {"atoms": 40, "thickness_A": 19.8, "surface_cell": {"a": 6.11, "b": 8.0, "gamma": 106.4}}}, "ground_state": {"method": "r²SCAN", "program": "dft", "energy_above_hull_meV_per_atom": 271, "magnetic_order": "antiferromagnetic"}, "notes_on_the_results": {"notes": ["The surface energy is so low that long-range dispersion forces, which r²SCAN lacks, may add much to it.", "The atoms of so soft a crystal can stay where the learned potential left them, with forces under the limit, so the outer atoms' moves are unsure.", "Another cut of this face gives 0.095 J/m², as the mean of its two sides.", "The remaining notes are on the crystal's structure and ground state.", "The crystal's relaxation began in space group C2/m with 10 atoms in the primitive cell, and didn't keep that symmetry."]}, "run_times": {"this_property": ["The learned potential PET-OMat, first guess at the structure, which DFT may not use (20 atoms): 17 s on 4 vCPUs (Intel Xeon).", "The learned potential PET-OMat, screening and relaxations of candidate slabs, 4 runs: from 75 s (at most 96 atoms, 1 face) to 4.4 min (at most 96 atoms, 13 faces) on 16 vCPUs (AMD EPYC), summing to 9.6 min.", "r²SCAN relaxation in a fixed cell, 6 runs (spin-polarised, cell with vacuum): from 3.6 min (40 atoms, 30 k-points, 9 steps) to 15 min (60 atoms, 20 k-points, 15 steps) on 16 vCPUs (AMD EPYC), summing to 55 min.", "r²SCAN single point, 9 runs (spin-polarised): from 3.1 min (40 atoms, 63 k-points, cell with vacuum) to 8.1 min (40 atoms, 42 k-points, cell with vacuum) on 16 vCPUs (AMD EPYC), summing to 49 min.", "Together these used 30 vCPU-hours.", "These runs were for 6 cuts of its faces together."]}}